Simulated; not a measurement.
{"series": "The ions of ZrF₂₋ₙ(NH2)ₙ, in the gas", "what_changes": "the number of F ligands that NH2 replaces, n", "about": "These values are gathered from the members' own records, and the series may have further members that aren't given here. A pair of members is compared in the methods that have both. The methods disagree on it if two put it in opposite orders, each by more than any stated margin, and it's otherwise too close to tell if one is within that margin. Signs are counted likewise. A percentage is null where the mean size is within the margin. Agreement between methods doesn't show that they're right.", "quantities": [{"quantity": "the vertical ionisation energy, in eV", "methods_and_checks": ["Single points in PySCF, in a triple-zeta basis with diffuse functions (quadruple zeta for CCSD(T)), on ωB97X-D3(BJ) structures, with a shared spin–orbit shift and, unless the value is vertical, zero-point energy. A member may never have been made. The check that follows covers only the members that are marked as within it. On 24 measured vertical ionisation energies of transition metals' compounds (d⁰ and d¹⁰ halides and oxides, metallocenes and two carbonyls), ωB97M-V is off by a mean of 0.22 eV (2.3%), which passes the limit of 5% that was set beforehand, as do its trends."], "members": [{"member": "ZrF(NH2)", "note": "The singlet of ZrF(NH2) lies too close to its triplet to be sure of its spin.", "ωB97M-V": 6.56, "PBE0-D3(BJ)": 6.72, "r²SCAN-D4": 6.75, "B2GP-PLYP-D3(BJ)": 6.67, "CCSD(T)": 6.73}, {"member": "Zr(NH2)2", "note": "The methods disagree on the spin of Zr(NH2)2: the triplet is lower in PBE0-D3(BJ) and r²SCAN-D4, by up to 0.05 eV. The relaxed Zr(NH2)2 is taken as the singlet in every method. The lowest state of Zr(NH2)2⁺ at the neutral's structure differs from the neutral's by more than one electron's orbital, so a spectrum's first strong band may be another's. Its own record has more doubts.", "ωB97M-V": 6.07, "PBE0-D3(BJ)": 6.08, "r²SCAN-D4": 6.1, "B2GP-PLYP-D3(BJ)": 6.09, "CCSD(T)": 6.26}], "agreement": {"margin": 0.05, "all methods": {"on_each_member's_sign": {"agree": 2, "disagree": 0}, "on_each_pair's_order": {"agree": 1, "disagree": 0}}, "PBE0-D3(BJ) against ωB97M-V": {"on_each_member's_sign": {"agree": 2, "disagree": 0}, "on_each_pair's_order": {"agree": 1, "disagree": 0}, "mean_difference": 0.085, "mean_absolute_difference_as_percent_of_the_mean_size": 1.3, "mean_absolute_difference_in_changes_between_members_as_percent_of_their_mean_size": 30.6}, "r²SCAN-D4 against ωB97M-V": {"on_each_member's_sign": {"agree": 2, "disagree": 0}, "on_each_pair's_order": {"agree": 1, "disagree": 0}, "mean_difference": 0.11, "mean_absolute_difference_as_percent_of_the_mean_size": 1.7, "mean_absolute_difference_in_changes_between_members_as_percent_of_their_mean_size": 32.7}, "B2GP-PLYP-D3(BJ) against ωB97M-V": {"on_each_member's_sign": {"agree": 2, "disagree": 0}, "on_each_pair's_order": {"agree": 1, "disagree": 0}, "mean_difference": 0.065, "mean_absolute_difference_as_percent_of_the_mean_size": 1.0, "mean_absolute_difference_in_changes_between_members_as_percent_of_their_mean_size": 18.4}, "CCSD(T) against ωB97M-V": {"on_each_member's_sign": {"agree": 2, "disagree": 0}, "on_each_pair's_order": {"agree": 1, "disagree": 0}, "mean_difference": 0.18, "mean_absolute_difference_as_percent_of_the_mean_size": 2.9, "mean_absolute_difference_in_changes_between_members_as_percent_of_their_mean_size": 4.1}}}, {"quantity": "the adiabatic ionisation energy, in eV", "methods_and_checks": ["Single points in PySCF, in a triple-zeta basis with diffuse functions (quadruple zeta for CCSD(T)), on ωB97X-D3(BJ) structures, with a shared spin–orbit shift and, unless the value is vertical, zero-point energy. A member may never have been made. Each ion has the lowest form that any start reached. Other isomers weren't searched for, and may lie lower. The check that follows covers only the members that are marked as within it. On 23 measured adiabatic ionisation energies of transition metals' compounds (small oxides, carbonyls, Cp compounds and three monofluorides), ωB97M-V is off by a mean of 0.22 eV (2.9%), which passes the limit of 5% that was set beforehand, as do its trends."], "members": [{"member": "ZrF(NH2)", "note": "The singlet of ZrF(NH2) lies too close to its triplet to be sure of its spin.", "ωB97M-V": 6.41, "PBE0-D3(BJ)": 6.49, "r²SCAN-D4": 6.46, "B2GP-PLYP-D3(BJ)": 6.48, "CCSD(T)": 6.5}, {"member": "Zr(NH2)2", "note": "The methods disagree on the spin of Zr(NH2)2: the triplet is lower in PBE0-D3(BJ) and r²SCAN-D4, by up to 0.05 eV. The relaxed Zr(NH2)2 is taken as the singlet in every method. In ωB97M-V, Zr(NH2)2 is a mixture of spins (⟨S²⟩ is 0.58, against 0.00 for a pure singlet), and no energy is corrected for that.", "ωB97M-V": 5.98, "PBE0-D3(BJ)": 5.92, "r²SCAN-D4": 5.92, "B2GP-PLYP-D3(BJ)": 5.92, "CCSD(T)": 6.04}], "agreement": {"margin": 0.05, "all methods": {"on_each_member's_sign": {"agree": 2, "disagree": 0}, "on_each_pair's_order": {"agree": 1, "disagree": 0}}, "PBE0-D3(BJ) against ωB97M-V": {"on_each_member's_sign": {"agree": 2, "disagree": 0}, "on_each_pair's_order": {"agree": 1, "disagree": 0}, "mean_difference": 0.01, "mean_absolute_difference_as_percent_of_the_mean_size": 1.1, "mean_absolute_difference_in_changes_between_members_as_percent_of_their_mean_size": 32.6}, "r²SCAN-D4 against ωB97M-V": {"on_each_member's_sign": {"agree": 2, "disagree": 0}, "on_each_pair's_order": {"agree": 1, "disagree": 0}, "mean_difference": -0.005, "mean_absolute_difference_as_percent_of_the_mean_size": 0.9, "mean_absolute_difference_in_changes_between_members_as_percent_of_their_mean_size": 25.6}, "B2GP-PLYP-D3(BJ) against ωB97M-V": {"on_each_member's_sign": {"agree": 2, "disagree": 0}, "on_each_pair's_order": {"agree": 1, "disagree": 0}, "mean_difference": 0.005, "mean_absolute_difference_as_percent_of_the_mean_size": 1.0, "mean_absolute_difference_in_changes_between_members_as_percent_of_their_mean_size": 30.2}, "CCSD(T) against ωB97M-V": {"on_each_member's_sign": {"agree": 2, "disagree": 0}, "on_each_pair's_order": {"agree": 1, "disagree": 0}, "mean_difference": 0.075, "mean_absolute_difference_as_percent_of_the_mean_size": 1.2, "mean_absolute_difference_in_changes_between_members_as_percent_of_their_mean_size": 7.0}}}, {"quantity": "the adiabatic electron affinity, in eV", "methods_and_checks": ["Single points in PySCF, in a triple-zeta basis with diffuse functions (quadruple zeta for CCSD(T)), on ωB97X-D3(BJ) structures, with a shared spin–orbit shift and, unless the value is vertical, zero-point energy. A member may never have been made. Each ion has the lowest form that any start reached. Other isomers weren't searched for, and may lie lower. The check that follows covers only the members that are marked as within it. On 36 measured adiabatic electron affinities of transition metals' compounds (mostly oxides and carbonyls, with only two halides), ωB97M-V is off by a mean of 0.20 eV (9.8%), which passes the limit of 12% that was set beforehand, as do its trends."], "members": [{"member": "ZrF(NH2)", "note": "The singlet of ZrF(NH2) lies too close to its triplet to be sure of its spin.", "ωB97M-V": 0.83, "PBE0-D3(BJ)": 0.65, "r²SCAN-D4": 0.57, "B2GP-PLYP-D3(BJ)": 0.78, "CCSD(T)": 0.94}, {"member": "Zr(NH2)2", "note": "The methods disagree on the spin of Zr(NH2)2: the triplet is lower in PBE0-D3(BJ) and r²SCAN-D4, by up to 0.05 eV. The relaxed Zr(NH2)2 is taken as the singlet in every method. In ωB97M-V, Zr(NH2)2 is a mixture of spins (⟨S²⟩ is 0.58, against 0.00 for a pure singlet), and no energy is corrected for that. Its own record has more doubts.", "ωB97M-V": 0.49, "PBE0-D3(BJ)": 0.45, "r²SCAN-D4": 0.4, "B2GP-PLYP-D3(BJ)": 0.51, "CCSD(T)": 0.62}], "agreement": {"margin": 0.05, "all methods": {"on_each_member's_sign": {"agree": 2, "disagree": 0}, "on_each_pair's_order": {"agree": 1, "disagree": 0}}, "PBE0-D3(BJ) against ωB97M-V": {"on_each_member's_sign": {"agree": 2, "disagree": 0}, "on_each_pair's_order": {"agree": 1, "disagree": 0}, "mean_difference": -0.11, "mean_absolute_difference_as_percent_of_the_mean_size": 16.7, "mean_absolute_difference_in_changes_between_members_as_percent_of_their_mean_size": 41.2}, "r²SCAN-D4 against ωB97M-V": {"on_each_member's_sign": {"agree": 2, "disagree": 0}, "on_each_pair's_order": {"agree": 1, "disagree": 0}, "mean_difference": -0.175, "mean_absolute_difference_as_percent_of_the_mean_size": 26.5, "mean_absolute_difference_in_changes_between_members_as_percent_of_their_mean_size": 50.0}, "B2GP-PLYP-D3(BJ) against ωB97M-V": {"on_each_member's_sign": {"agree": 2, "disagree": 0}, "on_each_pair's_order": {"agree": 1, "disagree": 0}, "mean_difference": -0.015, "mean_absolute_difference_as_percent_of_the_mean_size": 5.3, "mean_absolute_difference_in_changes_between_members_as_percent_of_their_mean_size": 20.6}, "CCSD(T) against ωB97M-V": {"on_each_member's_sign": {"agree": 2, "disagree": 0}, "on_each_pair's_order": {"agree": 1, "disagree": 0}, "mean_difference": 0.12, "mean_absolute_difference_as_percent_of_the_mean_size": 18.2, "mean_absolute_difference_in_changes_between_members_as_percent_of_their_mean_size": 5.9}}}, {"quantity": "the peak of the total cross section for ionisation by electrons, in Å²", "methods_and_checks": ["The binary-encounter-Bethe (BEB) model, on PySCF's Hartree–Fock orbitals with its threshold moved to DFT's ionisation energy, or on G₀W₀'s levels from ωB97X-D3(BJ). Both have core potentials beyond Ne. On 1 measured peak cross section of a transition metal's compound, BEB on Hartree–Fock's levels is off by 0.30 Å² (2.0%), but that is too few to judge."], "members": [{"member": "ZrF(NH2)", "note": "The singlet of ZrF(NH2) lies too close to its triplet to be sure of its spin.", "BEB on Hartree–Fock's levels": 8.42, "BEB on G₀W₀'s levels": 9.81}, {"member": "Zr(NH2)2", "note": "The methods disagree on the spin of Zr(NH2)2: the triplet is lower in PBE0-D3(BJ) and r²SCAN-D4, by up to 0.05 eV. The relaxed Zr(NH2)2 is taken as the singlet in every method. In ωB97M-V, Zr(NH2)2 is a mixture of spins (⟨S²⟩ is 0.58, against 0.00 for a pure singlet), and no energy is corrected for that.", "BEB on Hartree–Fock's levels": 11.2, "BEB on G₀W₀'s levels": 12.6}], "agreement": {"BEB on G₀W₀'s levels against BEB on Hartree–Fock's levels": {"on_each_member's_sign": {"agree": 2, "disagree": 0}, "on_each_pair's_order": {"agree": 1, "disagree": 0}, "mean_difference": 1.4, "mean_absolute_difference_as_percent_of_the_mean_size": 14.2, "mean_absolute_difference_in_changes_between_members_as_percent_of_their_mean_size": 0.4}}}, {"quantity": "the mean static electronic polarisability, in Å³", "methods_and_checks": ["ωB97M-V without its VV10 term, in PySCF, with all electrons in x2c-TZVPPall and diffuse functions. The polarisability is the electronic part alone, from the dipole in small static fields. The check that follows covers only the members that are marked as within it. On 16 measured polarisabilities (of hydrides, halides, three metallocenes and OsO4), ωB97M-V is off by a mean of 0.31 Å³ (3.6%), which passes the limit of 6% that was set beforehand, as do its trends."], "members": [{"member": "ZrF(NH2)", "note": "The singlet of ZrF(NH2) lies too close to its triplet to be sure of its spin.", "ωB97M-V": 13.3}, {"member": "Zr(NH2)2", "note": "The methods disagree on the spin of Zr(NH2)2: the triplet is lower in PBE0-D3(BJ) and r²SCAN-D4, by up to 0.05 eV. The relaxed Zr(NH2)2 is taken as the singlet in every method. In ωB97M-V, Zr(NH2)2 is a mixture of spins (⟨S²⟩ is 0.58, against 0.00 for a pure singlet), and no energy is corrected for that.", "ωB97M-V": 15.6}]}]}